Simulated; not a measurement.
{"film": "amorphous In–Zn oxide (In:Zn = 2:1)", "defect": "two H in an oxygen vacancy", "method": "Plane-wave PAW DFT in VASP 6.6.1, with the potentials In_d, Ga_d_GW, Zn, O and H, at 450 eV, in a periodic amorphous cell of about 72 metal atoms, made self-consistent at the one k-point (¼, ¼, ¼). Each run begins with a rough one in PBEsol, which in a charged cell gives a BRMIX warning, as it starts from neutral atoms. Every run is a single point at a structure that r²SCAN relaxed in our DFT code, in a cell that a learned potential had quenched. A defect's structure is a minimum from a search about one site. It needn't be the lowest there, nor its charge the stable one. The cell has one defect for about 100 O, and a uniform background cancels any charge. Its O are matched to the perfect film's by the least movement, which also names any vacant site, and a distance from the defect is from the nearest of that site and its H. r²SCAN and LAK are meta-GGAs, and HSE06 is a screened hybrid. A quadrupole coupling, as NMR sees it, is C_Q = eQV_zz/h, where V_zz is the largest principal value in size of the electric field gradient at the nucleus, with the atoms at rest and no spin. η is that tensor's asymmetry, from 0 to 1, and near 1 the sign of C_Q means little. Q is 2.85783 for ²H, −25.58 for ¹⁷O, 772 for ¹¹⁵In, 107 for ⁷¹Ga and 122 for ⁶⁷Zn, in mb (Pyykkö, Mol. Phys. 116, 1328, 2018), the last good to 8%. The cores are frozen, so their polarisation is left out. The atoms described are any H, any hydroxyl's O, the nearest metal to any H on metal and, where electrons are trapped, the nearby metal or pair of metals whose spheres gain most s electrons in r²SCAN. Beside an H, those must also match the metals that hold the electrons in our DFT code. If that leaves no O or no metal, the most changed one is added, which is that within 4 Å whose 1s level the defect moves most, up or down. In, Ga and Zn count as bonded to O within 2.65, 2.35 and 2.5 Å, and to H within 2.45, 2.2 and 2.25, and H to O within 1.3.", "film's_making": "The film is modelled by 8 cubic, periodic and stoichiometric cells of 168 atoms, with no surface and no hydrogen of their own. A learned potential cooled each from a melt, at 30 K/ps from 1,900 to 700 K, at no pressure. Most compositions were cooled more slowly, but those like this one then tend to crystallise. r²SCAN relaxed the cells to zero pressure, though a cube keeps a shear stress of about 1 GPa, and aged them: it put a vacancy (neutral, and +2) or a proton at each O, or a hydride beside each metal atom, relaxed, undid that and relaxed again, and kept any form that was over 0.04 eV lower with no O–O or metal–metal bond. A wider search can still find lower ones. A sputtered or ALD film isn't made so, and its structure may differ.", "known_errors": "Against PySCF's r²SCAN with all electrons in 11 small molecules, the gradients at In, Ga and Zn were on average 10 to 12% too small with the usual potentials, and 2 to 4% with semicore ones, which free the next s and p shells. With either they were about 4% too small at O, and 3% too large at H. In four cells of amorphous InGaZnO₄, semicore potentials raised In's by 10%, Ga's by 9% and Zn's by 4%. No value here is corrected for that. In five defects' cells with the usual potentials, a cutoff of 600 eV or four k-points moved an element's in r²SCAN by under 1% on average. No larger cell was tried, and no second code has repeated a film.", "lab_check": "Against seven measured couplings of Zn, Ga and O in crystalline oxides and hydroxides, r²SCAN's median miss was 20%, which misses our bar of 15%, LAK's 20% and HSE06's 18%. r²SCAN's were 20 to 26% too small at three Ga, 43% at the one Zn, and up to 17% too large at three O. With semicore potentials, which we tried afterwards, its median miss was 18%. We found none at In or H, or in a film.", "series": "Quadrupole couplings: pairs of H in oxygen vacancies in amorphous In–Zn oxide (In:Zn = 2:1)", "cell": {"name": "cell 2, site 93", "atoms_with_no_defect": "In48 Zn24 O96", "side_Å": 13.0, "film's_density_g/cm³": 6.48}, "charge": "+2", "hydrogen_is": "one H on metal and a hydroxyl", "metals_about_the_vacant_site_in_the_perfect_film": "In4", "atoms_within_4_Å_of_the_defect_or_described_below,_by_their_numbers_in_this_cell,_xyz_in_Å": "the vacant site: 0.34 -0.10 -0.07; H 167: 0.00 0.00 0.00; H 168: 1.97 -1.36 -1.11; O 90: 2.18 -2.22 -0.69; In 2: -1.24 -0.59 1.20; O 145: 1.70 0.28 -2.30; In 0: 0.05 1.40 -1.61; O 153: 0.59 2.38 0.14; In 45: 0.18 -3.10 -0.71; In 39: 3.83 0.23 -1.96; O 117: 3.94 -1.73 -2.89; In 47: 2.21 1.36 1.17; O 129: -1.69 0.36 -2.05; O 130: -0.26 -2.45 1.16; In 17: 3.90 -2.23 0.76; O 158: -0.35 -2.13 -2.55; In 24: 3.13 -3.77 -2.29; Zn 60: 0.68 -0.60 -3.68; O 154: -2.52 1.12 1.26; O 164: 2.71 -0.73 1.77; O 135: 0.00 -0.01 3.04; O 144: 1.13 -4.31 -2.12; O 86: -2.98 -1.23 -0.49; O 128: 5.20 -0.90 -0.55; O 138: 3.66 1.40 -0.26; O 99: 4.55 -3.69 -0.74; In 26: 1.13 -1.99 2.75; In 13: -1.33 3.04 1.13; In 12: -3.33 0.97 -0.78; O 115: -2.17 2.78 -0.78; In 30: -2.42 -1.74 -2.52; O 116: 1.50 -1.68 -5.05", "nuclei": [{"nucleus": "²H of atom 167", "is": "an H on metal", "neighbours_(and_how_many_O_each_metal_has)": "In at 1.83 Å (5 O), In at 2.14 Å (4 O); nearest O at 2.46 and 2.69 Å", "C_Q_MHz": {"r²SCAN": 0.053, "LAK": 0.055, "HSE06": 0.054}, "η": {"r²SCAN": 0.16, "LAK": 0.16, "HSE06": 0.16}}, {"nucleus": "²H of atom 168", "is": "a hydroxyl's H", "neighbours_(and_how_many_O_each_metal_has)": "nearest O at 0.979 and 2.04 Å; its O has In at 2.19 Å (5 O), In at 2.25 Å (6 O), In at 2.42 Å (6 O)", "C_Q_MHz": {"r²SCAN": 0.255, "LAK": 0.254, "HSE06": 0.256}, "η": {"r²SCAN": 0.08, "LAK": 0.09, "HSE06": 0.08}}, {"nucleus": "¹⁷O of atom 90", "is": "a hydroxyl's O", "neighbours_(and_how_many_O_each_metal_has)": "In at 2.19 Å (5 O), In at 2.25 Å (6 O), In at 2.42 Å (6 O); H at 0.979 Å", "from_the_defect_Å": 0.98, "in_the_perfect_film": "In at 2.04 Å (5 O), In at 2.12 Å (6 O), In at 2.30 Å (6 O), In at 2.42 Å (6 O)", "moved_from_there_Å": 0.6, "in_the_perfect_film_in_r²SCAN": {"C_Q_MHz": -2.02, "η": 0.76}, "C_Q_MHz": {"r²SCAN": -6.26, "LAK": -6.59, "HSE06": -6.22}, "η": {"r²SCAN": 0.64, "LAK": 0.56, "HSE06": 0.67}}, {"nucleus": "¹¹⁵In of atom 2", "is": "the nearest metal to an H on metal", "neighbours": "O at 2.10, 2.14, 2.18, 2.30 and 2.50 Å; H at 1.83 Å; nearest metal In at 3.17 Å", "from_the_defect_Å": 1.83, "in_the_perfect_film": "O at 2.11, 2.12, 2.13, 2.18, 2.30 and 2.44 Å; nearest metal In at 3.14 Å", "moved_from_there_Å": 0.11, "in_the_perfect_film_in_r²SCAN": {"C_Q_MHz": 301, "η": 0.6}, "C_Q_MHz": {"r²SCAN": 358, "LAK": 356, "HSE06": 373}, "η": {"r²SCAN": 0.22, "LAK": 0.23, "HSE06": 0.21}}], "other_atoms_within_4_Å": {"columns": "the atom (and its neighbours), its distance from the defect in Å, C_Q in MHz in the perfect film in r²SCAN, the same here in r²SCAN, LAK and HSE06, and η here in r²SCAN", "rows": ["O 145 (In2Zn) 2.04 4.81 4.35 3.90 4.63 0.97", "In 0 (4 O and 1 H, was 5 O) 2.14 -108 -171 -170 -178 0.23", "O 153 (In4) 2.46 -1.86 -1.95 -1.97 -1.96 0.80", "In 45 (5 O) 2.54 179 -352 -350 -373 0.48", "In 39 (5 O, was 6 O) 2.59 189 -160 -159 -168 0.92", "O 117 (In4) 2.68 3.08 -3.11 -2.93 -3.27 0.81", "In 47 (5 O) 2.68 113 251 248 261 0.84", "O 129 (In4) 2.69 -1.74 -2.09 -1.95 -2.21 0.28", "O 130 (In3) 2.72 3.93 4.68 4.39 4.89 0.80", "In 17 (6 O) 2.82 243 -152 -151 -160 0.78", "O 158 (In3Zn) 2.84 3.02 -3.37 -3.29 3.53 1.00", "In 24 (6 O) 2.92 -171 -210 -210 -221 0.47", "Zn 60 (4 O) 2.98 19.6 21.4 21.8 22.1 0.73", "O 154 (In4) 3.03 1.63 1.45 1.46 -1.47 0.96", "O 164 (In4) 3.04 -1.94 -2.40 -2.30 -2.49 0.32", "O 135 (In4) 3.04 2.20 -2.28 -2.18 -2.43 0.62", "O 144 (In3Zn) 3.23 -0.90 -0.96 -0.91 -0.95 0.48", "O 86 (In4) 3.26 1.45 1.48 1.22 1.70 0.22", "O 128 (In3Zn) 3.30 -2.20 -1.50 -1.40 -1.56 0.72", "O 138 (In2Zn) 3.34 5.17 5.14 4.79 5.40 0.02", "O 99 (In4) 3.49 -2.38 -2.20 -2.00 -2.35 0.67", "In 26 (6 O) 3.49 218 -166 -165 -177 0.84", "In 13 (5 O) 3.51 282 335 331 355 0.78", "In 12 (6 O) 3.56 66 -63 -62 -67 0.71", "O 115 (In3) 3.61 2.65 2.10 1.91 2.28 0.74", "In 30 (5 O) 3.90 -110 -126 -125 -134 0.17", "O 116 (In2Zn2) 3.98 -2.66 -3.34 -3.22 -3.43 0.09"]}, "run_times": ["r²SCAN ground state, with core levels and field gradients, in VASP, 2 runs (168 to 169 atoms): 664 to 731 s each on 16 vCPUs (AMD EPYC).", "LAK ground state, with core levels and field gradients, in VASP (169 atoms): 924 s on 16 vCPUs (AMD EPYC).", "HSE06 ground state, with core levels and field gradients, in VASP (169 atoms): 2,730 s on 16 vCPUs (AMD EPYC)."]}